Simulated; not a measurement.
{"formula": "Ni8IrS8", "space_group": "Fm-3m", "property": "magnetic moments under pressure", "method": {"name": "r²SCAN, from cells of slightly less and more volume with the shape and atoms relaxed, at 0 K", "program": "dft", "known_error": "In our tests of r²SCAN on three strongly magnetic metals, the net moment's fall with pressure was within 12% of the measured one in two of them, but three times too small in YFe₂, and in 29 crystals whose d ln m/d ln V was 1 or more, another meta-GGA found no magnetic order in half, and typically differed by a factor of two in the rest."}, "notes": ["The values leave out spin–orbit coupling."], "caution": "The crystal's structure or ground state is in some doubt; see the notes after the results.", "values": {"log_moment_slope_with_log_volume": 1.13, "hydrostatic_bulk_modulus_GPa": 138}, "structure": {"cell": {"a": 9.971}, "sites": [["Ni", "32f", 0.3731, 0.3731, 0.3731], ["Ir", "4a", 0, 0, 0], ["S", "8c", 0.25, 0.25, 0.25], ["S", "24e", 0.2409, 0, 0]], "relaxed_in": "r²SCAN", "starting_structure": "a guess, made by putting other elements into another crystal's structure, and relaxing or resizing it with learned potentials"}, "ground_state": {"method": "r²SCAN", "program": "dft", "energy_above_hull_meV_per_atom": 0, "magnetic_order": "ferromagnetic", "kind_of_order_is_decided_in_this_method": false}, "notes_on_the_results": {"notes": ["With 2% less and more volume (steps of 0.02 in ln V), and the shape and atoms relaxed, in the same magnetic order, the pressure changes by +2.90 and −2.61 GPa, which is a bulk modulus of 138 GPa.", "The integral of the spin density's size, which is 0.22 μB per atom, changes by −1.84% when squeezed and by +2.67% when stretched, so d ln m/d ln V is 1.13. The net moment changes by −0.062 and +0.093 μB per formula unit.", "The remaining notes are on the crystal's structure and ground state.", "The magnetic order is undecided, since the lowest states are too close to rank with confidence. DFT often gives a metal weak moments that the real one lacks, so this one's may not be real."]}, "run_times": {"this_property": ["r²SCAN relaxation in a fixed cell, 3 runs (17 atoms, 7×7×7 k-mesh, spin-polarised, 3 steps): 20 to 26 s each on 16 vCPUs (AMD EPYC), summing to 67 s."]}}